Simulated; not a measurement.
{"formula": "MgGe(SO4)3", "space_group": "R3c", "property": "electronic permittivity and Born charges", "method": {"name": "HSE06 perturbation theory, with the ions held, on the structure from r²SCAN", "program": "dft", "known_error": "In our tests of HSE06 on 19 crystals without moments, the electronic permittivity was typically 2% from the measured one, and at worst 35% too low."}, "notes": ["The indices and the reflectance, at normal incidence, hold well below the gap and above the vibrations, and the polarisability is by Clausius and Mossotti's relation. A single permittivity is a mean over directions, and the single index and the reflectance follow from the mean electronic permittivity. The principal indices are listed lowest first, and the birefringence is their spread.", "Tensors have x along a and y in the plane of a and b, and a Born tensor is that of the atom at its site's listed position, with a row for each direction of the field. An element's sites are numbered in the structure's order.", "The structure's stability wasn't tested in HSE06.", "The remaining notes are on the crystal's structure and ground state.", "The gap in r²SCAN is typically 20 to 30% too narrow, by our tests."], "caution": "The crystal's structure or ground state is in some doubt; see the notes after the results.", "values": {"electronic_permittivity": 2.45, "refractive_index": 1.56, "principal_refractive_indices": [1.562, 1.562, 1.567], "birefringence": 0.005, "reflectance_below_the_gap": 0.048, "electronic_polarisability_Å3_per_formula_unit": 16.8, "electronic_permittivity_tensor": [[2.44, 0, 0], [0, 2.44, 0], [0, 0, 2.46]], "born_charges_e": [{"site": "Mg", "mean": 2.43, "tensor": [[2.43, 0.02, 0], [-0.02, 2.43, 0], [0, 0, 2.43]]}, {"site": "Ge", "mean": 4.67, "tensor": [[4.57, -0.49, 0], [0.49, 4.57, 0], [0, 0, 4.87]]}, {"site": "S", "mean": 3.83, "tensor": [[3.56, 0.16, -0.05], [-0.03, 4.17, 0.66], [-0.35, 0.56, 3.75]]}, {"site": "O1", "mean": -1.34, "tensor": [[-1.36, 0.35, 0.47], [0.29, -1.12, -0.31], [0.37, -0.33, -1.54]]}, {"site": "O2", "mean": -1.74, "tensor": [[-1.26, 0.65, 0.34], [0.88, -2.56, -0.87], [0.58, -1.04, -1.41]]}, {"site": "O3", "mean": -1.39, "tensor": [[-1.02, -0.3, -0.21], [-0.33, -2.08, -0.45], [-0.29, -0.54, -1.08]]}, {"site": "O4", "mean": -1.72, "tensor": [[-1.28, -0.42, -0.57], [-0.6, -1.72, -1.04], [-0.69, -0.82, -2.15]]}]}, "structure": {"cell": {"a": 8.139, "c": 22.682}, "sites": [["Mg", "6a", 0, 0, 0.0018], ["Ge", "6a", 0, 0, 0.2024], ["S", "18b", 0.0625, 0.3688, 0.2724], ["O", "18b", 0.0537, 0.2137, 0.5592], ["O", "18b", 0.0902, 0.207, 0.2543], ["O", "18b", 0.1009, 0.463, 0.6242], ["O", "18b", 0.1988, 0.4431, 0.3247]], "relaxed_in": "r²SCAN", "starting_structure": "a calculated one from the Materials Project"}, "ground_state": {"method": "r²SCAN", "program": "dft", "energy_above_hull_meV_per_atom": 3, "magnetic_order": "none"}, "notes_on_the_results": {"notes": ["The remaining notes are on the crystal's structure and ground state.", "The crystal's relaxation moved far from the starting structure."]}, "run_times": {"this_property": ["HSE06 single point (34 atoms, 9 k-points): 15 s on 16 vCPUs (AMD EPYC).", "HSE06 DFPT permittivity and Born charges with their ground state (34 atoms, 9 k-points, further k-points of its own for the field's response): 95 s on 16 vCPUs (AMD EPYC).", "Together these used 29 vCPU-minutes."]}}